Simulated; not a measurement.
{"film": "amorphous In–Ga–Zn oxide (In:Ga:Zn = 3:1:1)", "defect": "one H in an oxygen vacancy", "method": "Plane-wave PAW DFT in VASP 6.6.1, with the potentials In_d, Ga_d_GW, Zn, O and H, at 450 eV, in a periodic amorphous cell of about 72 metal atoms, made self-consistent at the one k-point (¼, ¼, ¼). Each run begins with a rough one in PBEsol, which in a charged cell gives a BRMIX warning, as it starts from neutral atoms. Every run is a single point at a structure that r²SCAN relaxed in our DFT code, in a cell that a learned potential had quenched. A defect's structure is a minimum from a search about one site. It needn't be the lowest there, nor its charge the stable one. The cell has one defect for about 100 O, and a uniform background cancels any charge. Its O are matched to the perfect film's by the least movement, which also names any vacant site, and a distance from the defect is from the nearest of that site and its H. r²SCAN and LAK are meta-GGAs, and HSE06 is a screened hybrid. A hyperfine coupling, as ESR or ENDOR sees it, is between the cell's one unpaired electron and a nucleus, with the atoms at rest, scalar relativity and no spin–orbit coupling. It has an isotropic (Fermi contact) part and a dipolar one, and its principal values include both. The core's polarisation is included for O, and left out for the metals. The nuclear g-factors are 5.586 for ¹H, −0.758 for ¹⁷O, 1.231 for ¹¹⁵In, 1.344 for ⁶⁹Ga and 0.350 for ⁶⁷Zn, from PySCF's table. An atom's spin is that within its own sphere, so the atoms' spins add up to less than one, and H's small sphere holds only about 37% of a neutral H atom's. The spread is the share of the atoms over which the spin lies, by the participation ratio of their spins' sizes. The pattern's standard deviation is that in field of all the ESR lines together, resolved splittings included, from the couplings of all the cell's In, Ga and H, taken as those isotopes, over all directions, at a g of 2 and in a much greater field. It isn't one line's width, and where one nucleus gives most of it, ESR may see separate lines. In, Ga and Zn count as bonded to O within 2.65, 2.35 and 2.5 Å, and to H within 2.45, 2.2 and 2.25, and H to O within 1.3. Sites with no such form, which can be most of them, give no value. Two sites that lead to one form count once, and a quantity is over those that have it in all its methods.", "film's_making": "The film is modelled by 8 cubic, periodic and stoichiometric cells of 168 atoms, with no surface and no hydrogen of their own. A learned potential cooled each from a melt, at 10 K/ps from 1,900 to 700 K, at no pressure. r²SCAN relaxed the cells to zero pressure, though a cube keeps a shear stress of about 1 GPa, and aged them: it put a vacancy (neutral, and +2) or a proton at each O, or a hydride beside each metal atom, relaxed, undid that and relaxed again, and kept any form that was over 0.04 eV lower with no O–O or metal–metal bond. A wider search can still find lower ones. A sputtered or ALD film isn't made so, and its structure may differ.", "known_errors": "Such a form is almost never the stable one, and many sites have none. Of about 2,100, 99% lay over the mean of the two neighbouring charges in HSE06, and a neutral H atom by 1.7 to 3.2 eV. In eight small radicals in r²SCAN, each element's largest principal values were on average within 3% of those of PySCF with all electrons. In another, whose spin lies in a p orbital of O, r²SCAN's isotropic part there was 50% too large, and HSE06's 4%. At a Zn with spin in its d shell, the core's term that is left out can exceed the isotropic coupling. In six defects' cells in r²SCAN, four k-points moved the largest isotropic coupling by at most 3%, though in three the gap closed, so a larger cell, which wasn't tried, might not hold the electron so. LAK's and HSE06's values are at r²SCAN's structure, and would differ at their own. No second code has repeated a film.", "lab_check": "Against the largest principal values at ten nuclei, of interstitial Zn in ZnSe, H in CaF₂, muonium in MgO and the radicals ZnH, GaO and InO, HSE06's median miss was 5%, with eight within 30%, which passes our bars of 15% and three quarters. r²SCAN's was 5%, and LAK's 6%. But the only Ga and In among them, in GaO and InO, were 46 and 68% too small in HSE06, 30 and 44% in r²SCAN, and 10 and 12% in LAK. We found no measured coupling of a vacancy, or in a film.", "summary_of": "Hyperfine couplings", "density_g/cm³": 6.27, "cells": 5, "the standard deviation of the whole ESR pattern at charge 0 (with one electron trapped on metals), in mT": {"values": 12, "how_many_of_those_are_of_a_form_that": {"is shallow in r²SCAN, and may ionise in a larger cell": 10, "lies over another that a wider search found at its site": 3, "is a separate and much higher structure": 4, "relaxes to another structure in HSE06": 1}, "mean": {"r²SCAN": 303.5, "LAK": 317.6, "HSE06": 326.4}, "standard_deviation": {"r²SCAN": 143.4, "LAK": 155.8, "HSE06": 158.8}, "least": {"r²SCAN": 100.6, "LAK": 106.2, "HSE06": 102.1}, "most": {"r²SCAN": 467.0, "LAK": 506.1, "HSE06": 516.8}}, "¹H's isotropic coupling at an H that isn't a hydroxyl's at charge 0 (with one electron trapped on metals), in MHz": {"values": 12, "how_many_of_those_are_of_a_form_that": {"is shallow in r²SCAN, and may ionise in a larger cell": 10, "lies over another that a wider search found at its site": 3, "is a separate and much higher structure": 4, "relaxes to another structure in HSE06": 1}, "mean": {"r²SCAN": 92, "LAK": 85, "HSE06": 80}, "standard_deviation": {"r²SCAN": 59, "LAK": 56, "HSE06": 57}, "least": {"r²SCAN": 25, "LAK": 23, "HSE06": 20}, "most": {"r²SCAN": 257, "LAK": 236, "HSE06": 239}, "mean_by_the_atom's_neighbours,_or_for_a_hydroxyl's_H_by_its_O's": {"In2 (4 values)": {"r²SCAN": 81, "LAK": 78, "HSE06": 72}, "InZn (5 values)": {"r²SCAN": 114, "LAK": 106, "HSE06": 101}}}, "¹¹⁵In's isotropic coupling at the metal with the most spin at charge 0 (with one electron trapped on metals), in MHz": {"values": 8, "how_many_of_those_are_of_a_form_that": {"is shallow in r²SCAN, and may ionise in a larger cell": 6, "lies over another that a wider search found at its site": 2, "is a separate and much higher structure": 2}, "mean": {"r²SCAN": 3577, "LAK": 3772, "HSE06": 3865}, "standard_deviation": {"r²SCAN": 1015, "LAK": 1190, "HSE06": 1180}, "least": {"r²SCAN": 2263, "LAK": 2283, "HSE06": 2367}, "most": {"r²SCAN": 4535, "LAK": 4924, "HSE06": 5025}}, "⁶⁹Ga's isotropic coupling at the metal with the most spin at charge 0 (with one electron trapped on metals), in MHz": {"values": 4, "how_many_of_those_are_of_a_form_that": {"is shallow in r²SCAN, and may ionise in a larger cell": 4, "is a separate and much higher structure": 2, "lies over another that a wider search found at its site": 1, "relaxes to another structure in HSE06": 1}, "mean": {"r²SCAN": 2679, "LAK": 2835, "HSE06": 2773}, "standard_deviation": {"r²SCAN": 1132, "LAK": 1207, "HSE06": 1217}, "least": {"r²SCAN": 1154, "LAK": 1203, "HSE06": 1151}, "most": {"r²SCAN": 3606, "LAK": 3847, "HSE06": 3766}}}